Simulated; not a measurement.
{"formula": "YOF", "space_group": "Pbca", "property": "elastic stiffness", "method": {"name": "r²SCAN, from the stresses under strains of about 1% with the atoms relaxed, at 0 K", "program": "dft", "known_error": "In our tests of r²SCAN on semiconductors and insulators without moments, the bulk modulus was typically 6% from the measured one (167 crystals), and the shear modulus 4%, mostly too high (57)."}, "notes": ["The constants are the independent ones, in Voigt's notation, with x along a and y in the plane of a and b.", "The first three moduli are a polycrystal's, as Hill's means of Reuss's and Voigt's bounds, and they give the sound speeds and the Debye temperature. The hydrostatic bulk modulus is a single crystal's, in the limit of zero pressure. The minimum conductivity is Cahill's estimate of what vibrations alone would carry in the same solid fully disordered, at high temperature, and isn't the crystal's.", "An elastically stable crystal can still have unstable vibrations.", "The remaining notes are on the crystal's structure and ground state.", "The gap in r²SCAN is typically 20 to 30% too narrow, by our tests."], "structure": {"cell": {"a": 5.427, "b": 10.813, "c": 10.738}, "sites": [["Y", "8c", 0.2115, 0.0139, 0.1257], ["Y", "8c", 0.2407, 0.2367, 0.3758], ["O", "8c", 0.0078, 0.6321, 0.5048], ["O", "8c", 0.019, 0.625, 0.2419], ["F", "8c", 0.0084, 0.6161, 0.9922], ["F", "8c", 0.0118, 0.1253, 0.742]], "relaxed_in": "r²SCAN", "starting_structure": "a calculated one from the Open Quantum Materials Database"}, "values": {"bulk_modulus_GPa": 144, "shear_modulus_GPa": 70.7, "young_modulus_GPa": 182, "poisson_ratio": 0.29, "elastically_stable": true, "elastic_constants_GPa": {"C11": 288, "C12": 72.1, "C13": 70.7, "C22": 282, "C23": 71.8, "C33": 296, "C44": 54.6, "C55": 51.1, "C66": 52.3}, "density_g_per_cm3": 5.22, "hydrostatic_bulk_modulus_GPa": 144, "bulk_modulus_bounds_GPa": [144, 144], "shear_modulus_bounds_GPa": [66.3, 75.0], "universal_anisotropy_index": 0.66, "bulk_over_shear_modulus": 2.04, "young_moduli_along_x_y_z_GPa": [260, 253, 268], "linear_compressibilities_along_x_y_z_per_TPa": [2.32, 2.38, 2.24], "longitudinal_sound_speed_km_per_s": 6.75, "transverse_sound_speed_km_per_s": 3.68, "mean_sound_speed_km_per_s": 4.1, "debye_temperature_K": 518, "minimum_lattice_thermal_conductivity_W_per_m_K": 1.4}, "measured": ["Measured on YOF (rhombohedral, R-3m): density 5.23 g/cm³ (powder, X-ray density, X-ray diffraction).", "Measured on YOF (phase not stated): density 5.18 g/cm³."], "ground_state": {"method": "r²SCAN", "program": "dft", "energy_above_hull_meV_per_atom": 23, "magnetic_order": "none"}, "notes_on_the_results": {"notes": ["The remaining notes are on the crystal's structure and ground state.", "The crystal lies 23 meV per atom above another structure of this formula, a measured one (COD 2106385) in space group R-3m."]}, "run_times": {"this_property": ["r²SCAN relaxation in a fixed cell for the elastic constants, 7 runs (48 atoms, 32 k-points): from 16 s (1 step) to 73 s (5 steps) on 16 vCPUs (Intel Xeon), summing to 4.8 min."]}}